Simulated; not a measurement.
{"formula": "CaZn8", "space_group": "I4/mmm", "property": "electric field gradients and quadrupole couplings", "method": {"name": "r²SCAN", "program": "dft", "known_error": "In our tests on 74 crystals, 83 quadrupole couplings of various elements lay typically 10% from the measured ones, and within 25% four times in five, though small ones can be far off."}, "notes": ["The gradients are for atoms at rest. Vzz is the tensor's principal value of largest size. A coupling is the size of eQVzz/h, for the isotope's tabulated quadrupole moment Q (Stone, IAEA, INDC(NDS)-0833, 2021). A site's number counts its element's sites in the structure's order."], "caution": "Some of these results are doubtful; see the notes after them.", "structure": {"cell": {"a": 8.498, "c": 4.052}, "sites": [["Ca", "2a", 0, 0, 0], ["Zn", "8h", 0.3173, 0.3173, 0], ["Zn", "8i", 0.3472, 0, 0]], "relaxed_in": "r²SCAN", "starting_structure": "a guess, made by putting other elements into a known structure and scaling its cell"}, "values": {"sites": {"Ca": {"Vzz_1e21_V_per_m2": -1.11, "asymmetry": 0.0, "isotope": "43Ca", "quadrupole_coupling_size_MHz": 1.09, "highest_NQR_line_MHz": 0.234}, "Zn1": {"Vzz_1e21_V_per_m2": 1.38, "asymmetry": 0.36, "Vzz_axis": "at right angles to c", "isotope": "67Zn", "quadrupole_coupling_size_MHz": 4.06, "highest_NQR_line_MHz": 1.19}, "Zn2": {"Vzz_1e21_V_per_m2": -0.87, "asymmetry": 0.94, "Vzz_axis": "at right angles to c (towards a neighbouring Zn)", "isotope": "67Zn", "quadrupole_coupling_size_MHz": 2.57, "highest_NQR_line_MHz": 0.686}}}, "ground_state": {"method": "r²SCAN", "program": "dft", "energy_above_hull_meV_per_atom": 190, "magnetic_order": "none"}, "notes_on_the_results": {"notes": ["At Zn1, a coarser mesh of k-points changes the gradient by 9%.", "At Zn2, a coarser mesh of k-points changes the gradient by 8%.", "At Ca, a coarser mesh of k-points may change the gradient by up to a quarter, or by 0.04 × 10²¹ V/m² where it is small.", "Where the asymmetry is near 1, Vzz's sign and axis say little."]}, "run_times": {"this_property": ["r²SCAN single point with electric field gradients (9 atoms, 2,880 k-points): 11 s on 16 vCPUs (AMD EPYC).", "r²SCAN single point with electric field gradients (9 atoms, 1,296 k-points): 21 s on 4 vCPUs (AMD EPYC).", "Together these used 4.3 vCPU-minutes."]}}